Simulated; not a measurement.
{"material": "Ruddlesden–Popper Sr₅Hf₄O₁₃, stress-free", "wanted": "its permittivity, soft modes and gap, as a capacitor's dielectric", "series": ["Ruddlesden–Popper Sr₅M₄O₁₃, stress-free: M changes", "Ruddlesden–Popper Srₙ₊₁HfₙO₃ₙ₊₁, stress-free: n changes", "Ruddlesden–Popper A₅Hf₄O₁₃, stress-free: A changes"], "method": "Plane-wave PAW DFT in VASP 6.6.1 (a patched build, r10), at 0 K and without spin, in a neutral periodic cell, Sr₁₀Hf₈O₂₆. It has a cutoff of 600 eV, mostly the GW potentials, a correction for Pulay stress, and 16 k-points, moved a quarter of a step off Γ. The learned potential PET-MAD searched for distortions from 34 shaken starts, and PBEsol relaxed its lowest 3 minima and went on from the lowest. Each functional relaxed the atoms and the lattice itself, and went on downhill wherever a vibration at Γ was unstable, alone or with a strain, whose stiffness was taken from the learned potential. So only distortions with this cell's period were tried. Force constants are by central differences: along all 129 directions in PBEsol, and along the soft and polar ones (23 in r²SCAN+rVV10 and 21 in the LDA) in the others, with PBEsol's between the rest. Optical permittivities and Born charges are by perturbation theory, which VASP doesn't have for meta-GGAs. So each permittivity that is labelled r²SCAN+rVV10 has that functional's structure and forces, but PBEsol's optical part and Born charges on that structure. For fields of 1 MV/cm, the atoms are relaxed at fixed strain under the field's forces on their zero-field Born charges, with the symmetry that the field leaves. Gaps are on a finer mesh through Γ. A hybrid's is for the r²SCAN+rVV10 structure, as PBEsol's gap there plus the hybrid's change from it on a coarse mesh. The dielectric-dependent hybrid is PBE0 with its share of exact exchange set to 1 over PBEsol's mean optical permittivity there.", "definitions": "Permittivities are relative and at fixed strain, for one domain with classical ions at 0 K, and have no part from moving walls, hopping defects or carriers. a, b and c are the conventional axes of the ideal Ruddlesden–Popper structure, as this cell deforms them. Where it shears them, values along a, b and c are along the three perpendicular directions that lie nearest to them. A mean is a third of the trace. A numerical range is for every force constant being 0.1 eV/Å² stiffer or softer, and a permittivity is given as over a value where a direction that carries a dipole is too flat to resolve. The permittivity between two fields is the change in electric displacement over the change in field, each applied to the relaxed cell. An axis's soft mode is the lowest transverse vibration that gives at least a tenth of the ions' permittivity along it, or else the one that gives most. Where several give about a tenth, a slight change in the forces can change which that is. A negative frequency is an imaginary one. A polar distortion is one that allows a polarisation which the ions on their ideal sites wouldn't, and may be only a dopant's off-centring. Shifts are from the nearest ideal sites, less the anions' mean shift. Their polarisation has no part from the electrons, and includes that of the atoms that move around a dopant or vacancy, which isn't ferroelectricity. Space groups hold within 0.012 Å, and coordinations are Hoppe's effective ones. A cell's framework is the bonds of the cations on Hf's sites, up to 1.3 times each one's mean length. The cell counts as its phase while it keeps most of the ideal framework's bonds, gains few others, and keeps roughly its shape, so it may be tilted, distorted, or rebuilt around a dopant.", "known_errors": ["Against measurements, where the first method is judged by marks that were set beforehand. In these checks alone, a cell with any polar distortion counts as having a 1/ε of 0, since none of the measured crystals is ferroelectric.", "1/ε of zirconates, hafnates, scandates and like perovskites at room temperature, in r²SCAN+rVV10, PBEsol and the LDA: 22 values are off by a mean 10%, 13% and 11%, or with signs −2.5%, −8% and −2.3% (mark 20%). That passes.", "1/ε between undoped oxides or their axes, in r²SCAN+rVV10, PBEsol and the LDA: 20 changes are off by 23%, 24% and 26% of their mean size (mark 50%); the sign is right in 20, 20 and 20 of 20 (mark 80%). That passes. Scored again afterwards, with each polar cell's own permittivity: 20 changes are off by 24%, 26% and 26% of their mean size; the sign is right in 20, 19 and 20 of 20.", "The permittivity in a field has no check against measurements for such oxides.", "Undoped oxides' soft modes at room temperature, in r²SCAN+rVV10, PBEsol and the LDA: 11 values are off by a mean 17%, 27% and 15%, or with signs −14%, −27% and −9% (mark 15%). That misses.", "Undoped oxides' lattice constants at room temperature, in r²SCAN+rVV10, PBEsol and the LDA: 12 values are off by a mean 0.2%, 0.3% and 1.2%, or with signs −0.2%, −0.3% and −1.2% (mark 0.5%). That passes.", "Undoped oxides' optical permittivity, which for the first method is PBEsol's on its structure, in r²SCAN+rVV10, PBEsol and the LDA: 7 values are off by a mean 15%, 16% and 15%, or with signs 15%, 16% and 15% (mark 10%). That misses.", "Undoped oxides' gaps, mostly optical ones, in HSE06, the dielectric-dependent hybrid, r²SCAN+rVV10, PBEsol and the LDA: 18 values are off by a mean 8%, 6%, 29%, 42% and 40%, or with signs −2.6%, 3.0%, −29%, −42% and −40% (mark 10%); 11 changes are off by 38%, 20%, 38%, 48% and 43% of their mean size (mark 50%); the sign is right in 10, 11, 10, 9 and 10 of 11 (mark 80%). That passes.", "A ferroelectric cell's permittivity is that of one frozen domain. So a dopant or strain that makes it more polar can lower it here, and yet raise it at room temperature, by bringing the Curie point nearer. No such permittivity has a check against measurements.", "A finer k-mesh moved a soft mode's force constant by up to 0.1 eV/Å² in rutile, anatase and SrTiO₃, which is about 3% of a permittivity of 100, and 30% of one of 1,000. Equivalent axes can differ by as much. Four cases were repeated whole on finer meshes, which moved their gaps by under 1%.", "In the first 63 repeats in Quantum ESPRESSO, with other potentials, PBEsol's 1/ε differed by a median 3%. Soft crystals differed more: KTaO₃'s permittivity was about 330 here and 2,500 there, and BaO's 109 and 75.", "The learned potential slightly favours polar forms. Of the first 135 cells that were searched again from another seed, two ended lower, by 1 and 4 meV per formula unit. "], "static_permittivity_along_a_b_c": {"r²SCAN+rVV10": [27.3, 27.3, 20.4], "PBEsol": [28.9, 28.9, 21.9], "LDA": [26.6, 26.6, 20.8]}, "mean_static_permittivity": {"r²SCAN+rVV10": 25.0, "PBEsol": 26.5, "LDA": 24.7}, "principal_static_permittivities": {"r²SCAN+rVV10": [20.4, 23.9, 30.6], "PBEsol": [21.9, 25.9, 31.8], "LDA": [20.8, 24.3, 28.9]}, "optical_permittivity_along_a_b_c": {"PBEsol on the r²SCAN+rVV10 structure": [4.32, 4.32, 4.29], "PBEsol": [4.32, 4.32, 4.28], "LDA": [4.34, 4.34, 4.3]}, "along b (the most polarisable axis in PBEsol)": {"static_permittivity's_numerical_range": {"r²SCAN+rVV10": [26.6, 28.0], "PBEsol": [28.1, 29.6], "LDA": [26.1, 27.3]}, "permittivity_between_fields_of_±1_MV_per_cm": {"r²SCAN+rVV10": 27.2, "PBEsol": 28.9, "LDA": 26.6}, "polarisation_gained_in_each_field_uC_per_cm2": {"r²SCAN+rVV10": [2.31, 2.34], "PBEsol": [2.45, 2.48], "LDA": [2.26, 2.28]}, "energy_stored_in_each_field_J_per_cm3": {"r²SCAN+rVV10": [1.15, 1.17], "PBEsol": [1.22, 1.24], "LDA": [1.13, 1.14]}}, "soft_mode_along_a_b_c_per_cm": {"r²SCAN+rVV10": [131, 131, 145], "PBEsol": [128, 128, 223], "LDA": [137, 137, 146]}, "its_share_of_the_ions'_permittivity": {"r²SCAN+rVV10": [0.13, 0.13, 0.13], "PBEsol": [0.13, 0.13, 0.13], "LDA": [0.11, 0.11, 0.14]}, "the_cell's_lowest_and_highest_optical_vibration_per_cm": {"PBEsol": [49, 805]}, "gap_eV": {"r²SCAN+rVV10": 4.76, "PBEsol": 4.19, "LDA": 4.15, "HSE06": 5.85, "dielectric-dependent hybrid": 6.43}, "dielectric-dependent_hybrid's_share_of_exact_exchange": 0.232, "space_group": {"r²SCAN+rVV10": "Cmc2_1, with a polar distortion", "PBEsol": "Cmc2_1, with a polar distortion", "LDA": "Cmc2_1, with a polar distortion"}, "a_b_c_A": {"r²SCAN+rVV10": [4.079, 4.079, 37.119], "PBEsol": [4.078, 4.078, 37.015], "LDA": [4.043, 4.043, 36.686]}, "angles_deg": {"r²SCAN+rVV10": [90.0, 90.0, 90.0], "PBEsol": [90.0, 90.0, 90.2], "LDA": [90.0, 90.0, 90.2]}, "volume_per_formula_unit_A3": {"r²SCAN+rVV10": 308.76, "PBEsol": 307.72, "LDA": 299.78}, "mean_polar_shift_of_Hf_along_a_b_c_A": {"r²SCAN+rVV10": [-0.006, 0.006, 0.0], "PBEsol": [-0.008, 0.008, 0.0], "LDA": [-0.008, 0.008, 0.0]}, "polarisation_of_the_ions'_shifts_by_formal_charges_uC_per_cm2": {"r²SCAN+rVV10": 2.3, "PBEsol": 3.1, "LDA": 3.3}, "mean_angle_at_the_anions_that_join_octahedra_deg": {"r²SCAN+rVV10": 158.5, "PBEsol": 157.2, "LDA": 156.3}, "what_explains_them_in_r²SCAN+rVV10": {"by_element": {"Sr": {"mean_bond_A": 2.658, "shortest_bond_A": 2.43, "coordination": 7.5, "largest_shift_A": 0.19, "mean_PBEsol_born_charge_along_a_b_c_e": [2.46, 2.46, 2.56]}, "Hf": {"mean_bond_A": 2.077, "shortest_bond_A": 2.063, "coordination": 6.0, "largest_shift_A": 0.1, "mean_PBEsol_born_charge_along_a_b_c_e": [5.68, 5.68, 5.45]}, "O": {"largest_shift_A": 0.43, "mean_PBEsol_born_charge_along_a_b_c_e": [-2.7, -2.7, -2.66]}}, "framework's_bonds": {"ideal": 48, "lost": 0, "new": 0}, "valence_edge": {"over_the_mean_potential_at_the_oxygen_cores_eV": 121.48, "elements'_shares": {"O": 0.95}}, "conduction_edge": {"over_the_mean_potential_at_the_oxygen_cores_eV": 126.24, "elements'_shares": {"Hf": 0.81, "Sr": 0.14, "O": 0.05}}}, "r²SCAN+rVV10_structure": {"cell_A": [[4.078, 4.078, 0.0], [4.08, -4.08, 0.0], [-2.039, -2.039, -18.559]], "fractional_positions": {"Sr": "0.2060 0.4775 0.4309; 0.1056 0.5255 0.2189; 0.0046 0.4744 0.0000; 0.7249 0.9775 0.4309; 0.2940 0.9775 0.5691; 0.6133 0.0255 0.2189; 0.3944 0.0255 0.7811; 0.4954 0.9744 0.0000; 0.7751 0.4775 0.5691; 0.8867 0.5255 0.7811", "Hf": "0.3335 0.4999 0.6697; 0.4452 0.5003 0.8902; 0.1665 0.9999 0.3303; 0.8362 0.9999 0.6697; 0.0548 0.0003 0.1098; 0.9450 0.0003 0.8902; 0.6638 0.4999 0.3303; 0.5550 0.5003 0.1098", "O": "0.1117 0.2173 0.6572; 0.0456 0.7173 0.6572; 0.2371 0.2161 0.9059; 0.1687 0.7161 0.9059; 0.3369 0.5152 0.5597; 0.3236 0.4865 0.7806; 0.4544 0.2173 0.3428; 0.6243 0.2824 0.6850; 0.3313 0.2161 0.0941; 0.7213 0.2844 0.8746; 0.1631 0.0152 0.4403; 0.7228 0.0152 0.5597; 0.1764 0.9865 0.2194; 0.9570 0.9865 0.7806; 0.9312 0.0155 0.0000; 0.3883 0.7173 0.3428; 0.5606 0.7824 0.6850; 0.2629 0.7161 0.0941; 0.6534 0.7844 0.8746; 0.8757 0.7824 0.3150; 0.9394 0.2824 0.3150; 0.7787 0.7844 0.1254; 0.8466 0.2844 0.1254; 0.7772 0.5152 0.4403; 0.5430 0.4865 0.2194; 0.5688 0.5155 0.0000"}}, "run_times": ["a search with the learned potential PET-MAD, 3 runs (16 to 44 atoms): 47 to 340 s each on 16 vCPUs (AMD EPYC).", "PBEsol relaxation in VASP, 4 runs (44 atoms): 628 to 1,235 s each on 32 vCPUs (AMD EPYC, Intel Xeon).", "PBEsol forces on displaced atoms in VASP, 12 runs (44 atoms): 1,148 to 3,702 s each on 32 vCPUs (AMD EPYC, Intel Xeon).", "r²SCAN+rVV10 relaxation in VASP (44 atoms): 2,472 s on 32 vCPUs (AMD EPYC).", "PBEsol permittivity and Born charges by perturbation theory in VASP, 2 runs (44 atoms): 4,191 to 5,481 s each on 32 vCPUs (AMD EPYC, Intel Xeon).", "r²SCAN+rVV10 forces on displaced atoms in VASP, 12 runs (44 atoms): 841 to 1,658 s each on 32 vCPUs (AMD EPYC, Intel Xeon).", "r²SCAN+rVV10 relaxation under constant forces in VASP, 2 runs (44 atoms): 2,460 to 2,561 s each on 32 vCPUs (AMD EPYC).", "r²SCAN+rVV10 levels on a fine mesh in VASP (44 atoms): 447 s on 32 vCPUs (Intel Xeon).", "PBEsol relaxation under constant forces in VASP, 2 runs (44 atoms): 745 to 1,010 s each on 32 vCPUs (AMD EPYC, Intel Xeon).", "PBEsol levels on a fine mesh in VASP, 2 runs (44 atoms): 475 to 619 s each on 32 vCPUs (AMD EPYC).", "LDA relaxation in VASP, 3 runs (44 atoms): 1,232 to 1,258 s each on 32 vCPUs (AMD EPYC).", "LDA forces on displaced atoms in VASP, 4 runs (44 atoms): 571 to 1,733 s each on 32 vCPUs (AMD EPYC, Intel Xeon).", "LDA permittivity and Born charges by perturbation theory in VASP (44 atoms): 3,493 s on 32 vCPUs (AMD EPYC).", "LDA relaxation under constant forces in VASP, 2 runs (44 atoms): 817 to 893 s each on 32 vCPUs (AMD EPYC).", "LDA levels on a fine mesh in VASP (44 atoms): 278 s on 32 vCPUs (Intel Xeon).", "HSE06 single point in VASP, 3 runs (16 to 44 atoms): 338 to 4,367 s each on 32 vCPUs (AMD EPYC).", "dielectric-dependent hybrid single point in VASP (44 atoms): 4,332 s on 32 vCPUs (AMD EPYC).", "PBEsol relaxation in VASP, 4 runs (16 to 20 atoms): 121 to 211 s each on 16 vCPUs (AMD EPYC, Intel Xeon).", "PBEsol forces on displaced atoms in VASP, 3 runs (16 to 20 atoms): 356 to 791 s each on 16 vCPUs (AMD EPYC, Intel Xeon).", "r²SCAN+rVV10 relaxation in VASP, 2 runs (16 to 20 atoms): 925 to 967 s each on 16 vCPUs (AMD EPYC).", "PBEsol permittivity and Born charges by perturbation theory in VASP, 2 runs (16 to 20 atoms): 544 to 752 s each on 16 vCPUs (AMD EPYC).", "r²SCAN+rVV10 forces on displaced atoms in VASP, 3 runs (16 to 20 atoms): 690 to 888 s each on 16 vCPUs (AMD EPYC).", "LDA relaxation in VASP, 2 runs (16 to 20 atoms): 299 to 301 s each on 16 vCPUs (AMD EPYC).", "LDA forces on displaced atoms in VASP, 4 runs (16 to 20 atoms): 120 to 584 s each on 16 vCPUs (AMD EPYC, Intel Xeon).", "PBEsol levels on a fine mesh in VASP, 2 runs (16 to 20 atoms): 141 to 229 s each on 16 vCPUs (AMD EPYC, Intel Xeon)."]}